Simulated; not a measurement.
{"formula": "EuBiO2F", "space_group": "P2_1/m", "property": "magnetic ordering temperature, exchange couplings and magnons", "method": {"name": "r²SCAN+U (U = 5.4 eV on Eu) linear response, with a classical Monte Carlo", "program": "The DFT code and UppASD 6.0.2"}, "notes": ["These values belong to the calculated collinear order, which may well not be the real one, and another order would have others.", "The spins are turned slightly, with all the electrons free to relax, and the energy is mapped on E = −Σ J e·e over pairs of unit vectors, so a positive J favours parallel spins.", "The model leaves out anisotropy, which can hold a collinear order against a small gain.", "The Curie–Weiss temperature is much rougher than an ordering temperature, and can have the wrong sign where couplings compete.", "A coupling's neighbours are the number of such pairs that an atom of its first site has, on average.", "The values leave out spin–orbit coupling.", "The remaining notes are on the crystal's structure and ground state.", "r²SCAN puts Eu's filled 4f levels too high, which narrows the gap of a compound of divalent Eu or closes it, and its volume can be 5% too small.", "Without a U, r²SCAN can turn an insulating oxide or halide with moments into a metal.", "r²SCAN can choose the wrong magnetic order in a metal."], "caution": "Some of these results are doubtful; see the notes after them.", "values": {"curie_temperature_K": null, "mean_field_temperature_K": null, "curie_weiss_temperature_K": 0.17, "model_keeps_the_order": false, "magnon_bandwidth_meV": null, "mean_spins_with_what_they_induce_μB": {"Eu": 6.8}, "chief_couplings": [{"pair": "Eu–Eu", "distance_Å": 3.75, "neighbours": 2, "J_meV": 0.04}, {"pair": "Eu–Eu", "distance_Å": 3.95, "neighbours": 2, "J_meV": -0.02}, {"pair": "Eu–Eu", "distance_Å": 4.03, "neighbours": 2, "J_meV": 0.1}, {"pair": "Eu–Eu", "distance_Å": 6.73, "neighbours": 2, "J_meV": 0.09}, {"pair": "Eu–Eu", "distance_Å": 6.89, "neighbours": 2, "J_meV": -0.11}, {"pair": "Eu–Eu", "distance_Å": 6.96, "neighbours": 2, "J_meV": -0.06}]}, "structure": {"cell": {"a": 6.603, "b": 3.95, "c": 8.384, "beta": 122.05}, "sites": [["Eu", "2e", 0.2109, 0.25, 0.4603], ["Bi", "2e", 0.204, 0.25, 0.9525], ["O", "2e", 0.0513, 0.25, 0.6574], ["O", "2e", 0.9775, 0.25, 0.1083], ["F", "2e", 0.5272, 0.25, 0.3889]], "relaxed_in": "r²SCAN", "starting_structure": "a calculated one from the Open Quantum Materials Database"}, "ground_state": {"method": "r²SCAN", "program": "dft", "energy_above_hull_meV_per_atom": 95, "magnetic_order": "ferromagnetic", "kind_of_order_is_decided_in_this_method": false}, "notes_on_the_results": {"notes": ["An oxide or a halide without a gap is often a false metal, whose couplings can be far from the real crystal's.", "Europium's couplings are weak, so they can be sensitive to the PAW data, to the U, and to the orbitals on which that acts, which here are orthogonalised pseudo-atomic ones.", "In this calculation it is a metal.", "All of one atom's couplings add up to: Eu +0.05 meV. The model fades them out between 12 and 24 Å, and each sum is of the faded ones, though the chief couplings are given whole. Couplings that aren't listed change these sums markedly.", "Cooled in UppASD, the model ends in another collinear order, 0.43 meV per spin below this order. That gain is 95.0% of the cooled state's energy. In that state the Eu–Eu pairs at 4.03 Å that are parallel in this order have a mean cosine of −1.00, and the Eu–Eu pairs at 6.89 Å that are parallel in this order have a mean cosine of −1.00.", "In a classical Monte Carlo (UppASD) the cooled state orders at 2.7 K, against 3.5 K in mean field. Since that state isn't the collinear order that was calculated, neither of its temperatures is given as a value. Couplings from small turns may not hold so far from the calculated order, so they suggest only that turning some spins would lower it.", "The response is on a k-mesh of 540 points, with a smearing of 0.1 eV.", "A metal's distant couplings converge slowly. In our test on 142 metals of up to 16 atoms, by the force theorem, a k-mesh 1.5 times as fine, with the couplings faded out by 36 Å, changed the mean-field temperature by a median 1%. It changed those stiffnesses and magnon speeds that we would give as values by a median 3%, and one in ten by over 14%, and it reversed the order's stability against small turns in 9 of the metals.", "The remaining notes are on the crystal's structure and ground state.", "The magnetic order is undecided, since the lowest states are too close to rank with confidence."]}, "run_times": {"this_property": ["r²SCAN+U single point (10 atoms, 80 k-points, spin-polarised, light settings): 57 s on 4 vCPUs (Intel Xeon).", "r²SCAN+U single point with exchange couplings (10 atoms, 540 k-points, spin-polarised): 8.4 min on 16 vCPUs (Intel Xeon).", "UppASD, classical Heisenberg Monte Carlo temperature scan with the model's ground state (2 spins and 634 couplings per cell, supercells of some thousands of spins): 8.9 min on 2 vCPUs (Intel Xeon).", "Together these used 2.6 vCPU-hours."]}}